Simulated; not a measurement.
{"formula": "In2Te5", "space_group": "C2/m", "property": "infrared spectrum", "method": {"name": "r²SCAN+rVV10, from the harmonic vibrations at Γ and the Born charges, with the response to a field in r²SCAN", "program": "our DFT code", "known_error": "In our tests of r²SCAN on 200 measured infrared and Raman lines of 41 crystals, half of the frequencies were within 1.6% and nine in ten within 7%, soft ones worst, but no intensity was compared with a measurement."}, "notes": ["By symmetry, the optical modes are 6Ag + 3Bg, seen in Raman spectra alone; and 3Au + 6Bu, seen in infrared spectra alone.", "Only a few kinds of bond are examined in naming a mode's motion, so it may also stretch others.", "The lines are at their harmonic, transverse frequencies. Stability away from Γ wasn't calculated. Intensities are areas, averaged over directions and for a mole of the formula as it's written. A relative one has the largest as 100, and is null where symmetry forbids the line. Brackets give the direction of the field that is absorbed. Only the main shares of the kinetic energy are given.", "The values leave out spin–orbit coupling.", "The remaining notes are on the crystal's structure and ground state.", "Without spin–orbit coupling, a narrow gap in r²SCAN+rVV10 of a compound of Sb, Te, Hg or Tl can be too wide as well as too narrow."], "values": {"infrared_active_lines": 9, "strongest_line_cm-1": 42, "its_intensity_km_per_mol": 763, "total_intensity_km_per_mol": 1575, "highest_polar_longitudinal_frequency_cm-1": 200, "lines": [{"frequency_cm-1": 35, "symmetry": "Au (∥ b)", "relative_intensity": 25, "raman_active": false, "kinetic_energy": "Te 84%, In 16%"}, {"frequency_cm-1": 38, "symmetry": "Ag", "relative_intensity": null, "raman_active": true, "kinetic_energy": "Te 61%, In 39%"}, {"frequency_cm-1": 39, "symmetry": "Bu (⊥ b)", "relative_intensity": 0, "raman_active": false, "kinetic_energy": "Te 80%, In 20%"}, {"frequency_cm-1": 42, "symmetry": "Au (∥ b)", "relative_intensity": 100, "raman_active": false, "kinetic_energy": "Te 90%"}, {"frequency_cm-1": 51, "symmetry": "Bg", "relative_intensity": null, "raman_active": true, "kinetic_energy": "In 54%, Te 46%"}, {"frequency_cm-1": 69, "symmetry": "Ag", "relative_intensity": null, "raman_active": true, "kinetic_energy": "Te 55%, In 45%"}, {"frequency_cm-1": 85, "symmetry": "Bu (⊥ b)", "relative_intensity": 3, "raman_active": false, "kinetic_energy": "Te 94%"}, {"frequency_cm-1": 100, "symmetry": "Bg", "relative_intensity": null, "raman_active": true, "kinetic_energy": "Te 100%"}, {"frequency_cm-1": 108, "symmetry": "Bu (⊥ b)", "relative_intensity": 10, "raman_active": false, "kinetic_energy": "Te 85%"}, {"frequency_cm-1": 109, "symmetry": "Ag", "relative_intensity": null, "raman_active": true, "kinetic_energy": "Te 99%"}, {"frequency_cm-1": 126, "symmetry": "Ag", "relative_intensity": null, "raman_active": true, "kinetic_energy": "Te 80%, In 20%", "motion": "stretches In–Te"}, {"frequency_cm-1": 134, "symmetry": "Ag", "relative_intensity": null, "raman_active": true, "kinetic_energy": "Te 69%, In 31%", "motion": "stretches In–Te"}, {"frequency_cm-1": 134, "symmetry": "Bu (⊥ b)", "relative_intensity": 16, "raman_active": false, "kinetic_energy": "Te 97%"}, {"frequency_cm-1": 137, "symmetry": "Au (∥ b)", "relative_intensity": 26, "raman_active": false, "kinetic_energy": "Te 52%, In 48%", "motion": "stretches In–Te"}, {"frequency_cm-1": 141, "symmetry": "Bg", "relative_intensity": null, "raman_active": true, "kinetic_energy": "Te 54%, In 46%", "motion": "stretches In–Te"}, {"frequency_cm-1": 163, "symmetry": "Bu (⊥ b)", "relative_intensity": 12, "raman_active": false, "kinetic_energy": "Te 51%, In 49%", "motion": "stretches In–Te"}, {"frequency_cm-1": 193, "symmetry": "Bu (⊥ b)", "relative_intensity": 16, "raman_active": false, "kinetic_energy": "In 55%, Te 45%", "motion": "stretches In–Te"}, {"frequency_cm-1": 203, "symmetry": "Ag", "relative_intensity": null, "raman_active": true, "kinetic_energy": "In 66%, Te 34%", "motion": "stretches In–Te"}]}, "structure": {"cell": {"a": 13.619, "b": 4.325, "c": 9.984, "beta": 124.38}, "sites": [["In", "4i", 0.3837, 0, 0.6017], ["Te", "2a", 0, 0, 0], ["Te", "4i", 0.1795, 0, 0.6185], ["Te", "4i", 0.3996, 0, 0.1051]], "relaxed_in": "r²SCAN+rVV10", "starting_structure": "a calculated one from the Alexandria database"}, "ground_state": {"method": "r²SCAN+rVV10", "program": "our DFT code", "energy_above_hull_meV_per_atom": 0, "magnetic_order": "none"}, "repeats": [{"of": "the infrared spectrum", "report": ["Where the record gives no value, any figure that this repeat has for it isn't a value either.", "The force constants were calculated again, by displacements in VASP with r²SCAN+rVV10, on the first calculation's structure, with no atom relaxed again. The highest mode lies at 203 cm⁻¹. The line at 42 cm⁻¹ moves to 47. The strengths weren't repeated, so the choice of the strongest line is the first calculation's. The second code's run in finite fields stopped before its end. By our estimate, VASP's Berry phases would need more time or memory for this cell and gap than we allow.", "A value that rests on strengths which weren't repeated (here the strength of the strongest infrared line; the strength per volume of all the infrared lines; the share of the strongest infrared line in the strength of all) isn't checked by this."]}], "notes_on_the_results": {"notes": ["The Born charges, as means over directions and each element's atoms, are 2.61 for In and −1.05 for Te. A line's dipole needn't follow from the mean Born charges, since their principal values run from 1.59 to 3.13 for In and from −4.64 to 8.44 for Te."]}, "run_times": {"this_property": ["Our DFT code, r²SCAN+rVV10 finite-difference Γ-point phonons with their ground state, 2 runs (7 atoms): 67 s (108 k-points) and 2.6 min (400 k-points) on 16 vCPUs (AMD EPYC).", "Our DFT code, r²SCAN DFPT permittivity and Born charges with their ground state (7 atoms, 108 k-points, 375-point k-mesh for the density and further k-points of its own for the field's response): 1.8 min on 16 vCPUs (AMD EPYC).", "Together these used 88 vCPU-minutes."]}}